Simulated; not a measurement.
{"series": "Ions by the loss of H from SiHₙ, in the gas", "what_changes": "the number of H ligands, n", "about": "These values are gathered from the members' own records, and the series may have further members that aren't given here. A pair of members is compared in the methods that have both. The methods disagree on it if two put it in opposite orders, each by more than any stated margin, and it's otherwise too close to tell if one is within that margin. Signs are counted likewise. A percentage is null where the mean size is within the margin. Agreement between methods doesn't show that they're right.", "quantities": [{"quantity": "the threshold at 0 K of dissociative attachment, with the electron on what is lost, in eV", "methods_and_checks": ["A threshold is the least energy that an electron has to bring for the parts at rest, with no barrier or resonance calculated, and a negative one means that the step gives out energy. Single points in PySCF, in a triple-zeta basis with diffuse functions (quadruple zeta for CCSD(T)), on ωB97X-D3(BJ) structures, with a shared spin–orbit shift and, unless the value is vertical, zero-point energy. A member may never have been made. Each ion has the lowest form that any start reached. Other isomers weren't searched for, and may lie lower. Thresholds of attachment aren't checked against measurements."], "members": [{"member": "e⁻ + SiH → Si + H⁻", "ωB97M-V": 2.33, "PBE0-D3(BJ)": 2.39, "r²SCAN-D4": 2.32, "B2GP-PLYP-D3(BJ)": 2.48, "CCSD(T)": 2.33}, {"member": "e⁻ + SiH2 → SiH + H⁻", "ωB97M-V": 2.52, "PBE0-D3(BJ)": 2.5, "r²SCAN-D4": 2.43, "B2GP-PLYP-D3(BJ)": 2.63, "CCSD(T)": 2.52}, {"member": "e⁻ + SiH3 → SiH2 + H⁻", "ωB97M-V": 2.05, "PBE0-D3(BJ)": 2.45, "r²SCAN-D4": 2.54, "B2GP-PLYP-D3(BJ)": 2.44, "CCSD(T)": 2.21}, {"member": "e⁻ + SiH4 → SiH3 + H⁻", "ωB97M-V": 3.16, "PBE0-D3(BJ)": 3.12, "r²SCAN-D4": 3.03, "B2GP-PLYP-D3(BJ)": 3.31, "CCSD(T)": 3.17}], "agreement": {"margin": 0.05, "all methods": {"on_each_member's_sign": {"agree": 4, "disagree": 0}, "on_each_pair's_order": {"agree": 4, "disagree": 2}}, "PBE0-D3(BJ) against ωB97M-V": {"on_each_member's_sign": {"agree": 4, "disagree": 0}, "on_each_pair's_order": {"agree": 4, "disagree": 1, "too_close_to_tell": 1}, "mean_difference": 0.1, "mean_absolute_difference_as_percent_of_the_mean_size": 5.2, "mean_absolute_difference_in_changes_between_members_as_percent_of_their_mean_size": 39.8}, "r²SCAN-D4 against ωB97M-V": {"on_each_member's_sign": {"agree": 4, "disagree": 0}, "on_each_pair's_order": {"agree": 4, "disagree": 2}, "mean_difference": 0.065, "mean_absolute_difference_as_percent_of_the_mean_size": 7.2, "mean_absolute_difference_in_changes_between_members_as_percent_of_their_mean_size": 55.1}, "B2GP-PLYP-D3(BJ) against ωB97M-V": {"on_each_member's_sign": {"agree": 4, "disagree": 0}, "on_each_pair's_order": {"agree": 5, "disagree": 0, "too_close_to_tell": 1}, "mean_difference": 0.2, "mean_absolute_difference_as_percent_of_the_mean_size": 8.0, "mean_absolute_difference_in_changes_between_members_as_percent_of_their_mean_size": 23.9}, "CCSD(T) against ωB97M-V": {"on_each_member's_sign": {"agree": 4, "disagree": 0}, "on_each_pair's_order": {"agree": 6, "disagree": 0}, "mean_difference": 0.0425, "mean_absolute_difference_as_percent_of_the_mean_size": 1.7, "mean_absolute_difference_in_changes_between_members_as_percent_of_their_mean_size": 13.9}}}, {"quantity": "the threshold at 0 K of dissociative ionisation, in eV", "methods_and_checks": ["A threshold is the least energy that an electron has to bring for the parts at rest, with no barrier or resonance calculated, and a negative one means that the step gives out energy. Single points in PySCF, in a triple-zeta basis with diffuse functions (quadruple zeta for CCSD(T)), on ωB97X-D3(BJ) structures, with a shared spin–orbit shift and, unless the value is vertical, zero-point energy. A member may never have been made. Each ion has the lowest form that any start reached. Other isomers weren't searched for, and may lie lower. The check that follows covers only the members that are marked as within it. On 16 measured thresholds of dissociative ionisation (of halomethanes, three hydrides and three carbonyls), ωB97M-V is off by a mean of 0.25 eV (2.1%), which passes the limit of 3% that was set beforehand, as do its trends."], "members": [{"member": "e⁻ + SiH → Si⁺ + H + 2 e⁻", "ωB97M-V": 10.99, "PBE0-D3(BJ)": 11.17, "r²SCAN-D4": 11.3, "B2GP-PLYP-D3(BJ)": 10.99, "CCSD(T)": 11.16}, {"member": "e⁻ + SiH2 → SiH⁺ + H + 2 e⁻", "ωB97M-V": 11.01, "PBE0-D3(BJ)": 11.16, "r²SCAN-D4": 11.31, "B2GP-PLYP-D3(BJ)": 11.01, "CCSD(T)": 11.16}, {"member": "e⁻ + SiH3 → SiH2⁺ + H + 2 e⁻", "ωB97M-V": 11.86, "PBE0-D3(BJ)": 11.96, "r²SCAN-D4": 12.09, "B2GP-PLYP-D3(BJ)": 11.85, "CCSD(T)": 12.03}, {"member": "e⁻ + SiH4 → SiH3⁺ + H + 2 e⁻", "ωB97M-V": 11.89, "PBE0-D3(BJ)": 11.93, "r²SCAN-D4": 12.05, "B2GP-PLYP-D3(BJ)": 11.83, "CCSD(T)": 11.99}], "agreement": {"margin": 0.05, "all methods": {"on_each_member's_sign": {"agree": 4, "disagree": 0}, "on_each_pair's_order": {"agree": 4, "disagree": 0, "too_close_to_tell": 2}}, "PBE0-D3(BJ) against ωB97M-V": {"on_each_member's_sign": {"agree": 4, "disagree": 0}, "on_each_pair's_order": {"agree": 4, "disagree": 0, "too_close_to_tell": 2}, "mean_difference": 0.118, "mean_absolute_difference_as_percent_of_the_mean_size": 1.0, "mean_absolute_difference_in_changes_between_members_as_percent_of_their_mean_size": 13.2}, "r²SCAN-D4 against ωB97M-V": {"on_each_member's_sign": {"agree": 4, "disagree": 0}, "on_each_pair's_order": {"agree": 4, "disagree": 0, "too_close_to_tell": 2}, "mean_difference": 0.25, "mean_absolute_difference_as_percent_of_the_mean_size": 2.2, "mean_absolute_difference_in_changes_between_members_as_percent_of_their_mean_size": 14.6}, "B2GP-PLYP-D3(BJ) against ωB97M-V": {"on_each_member's_sign": {"agree": 4, "disagree": 0}, "on_each_pair's_order": {"agree": 4, "disagree": 0, "too_close_to_tell": 2}, "mean_difference": -0.0175, "mean_absolute_difference_as_percent_of_the_mean_size": 0.2, "mean_absolute_difference_in_changes_between_members_as_percent_of_their_mean_size": 5.4}, "CCSD(T) against ωB97M-V": {"on_each_member's_sign": {"agree": 4, "disagree": 0}, "on_each_pair's_order": {"agree": 4, "disagree": 0, "too_close_to_tell": 2}, "mean_difference": 0.147, "mean_absolute_difference_as_percent_of_the_mean_size": 1.3, "mean_absolute_difference_in_changes_between_members_as_percent_of_their_mean_size": 6.5}}}, {"quantity": "the threshold at 0 K of dissociative attachment, with the electron on what remains, in eV", "methods_and_checks": ["A threshold is the least energy that an electron has to bring for the parts at rest, with no barrier or resonance calculated, and a negative one means that the step gives out energy. Single points in PySCF, in a triple-zeta basis with diffuse functions (quadruple zeta for CCSD(T)), on ωB97X-D3(BJ) structures, with a shared spin–orbit shift and, unless the value is vertical, zero-point energy. A member may never have been made. Each ion has the lowest form that any start reached. Other isomers weren't searched for, and may lie lower. Thresholds of attachment aren't checked against measurements."], "members": [{"member": "e⁻ + SiH → Si⁻ + H", "ωB97M-V": 1.82, "PBE0-D3(BJ)": 1.53, "r²SCAN-D4": 1.48, "B2GP-PLYP-D3(BJ)": 1.73, "CCSD(T)": 1.64}, {"member": "e⁻ + SiH2 → SiH⁻ + H", "ωB97M-V": 2.15, "PBE0-D3(BJ)": 1.74, "r²SCAN-D4": 1.65, "B2GP-PLYP-D3(BJ)": 2.0, "CCSD(T)": 2.0}, {"member": "e⁻ + SiH3 → SiH2⁻ + H", "ωB97M-V": 1.84, "PBE0-D3(BJ)": 1.79, "r²SCAN-D4": 1.84, "B2GP-PLYP-D3(BJ)": 1.92, "CCSD(T)": 1.86}, {"member": "e⁻ + SiH4 → SiH3⁻ + H", "ωB97M-V": 2.47, "PBE0-D3(BJ)": 2.39, "r²SCAN-D4": 2.44, "B2GP-PLYP-D3(BJ)": 2.57, "CCSD(T)": 2.52}], "agreement": {"margin": 0.05, "all methods": {"on_each_member's_sign": {"agree": 4, "disagree": 0}, "on_each_pair's_order": {"agree": 4, "disagree": 1, "too_close_to_tell": 1}}, "PBE0-D3(BJ) against ωB97M-V": {"on_each_member's_sign": {"agree": 4, "disagree": 0}, "on_each_pair's_order": {"agree": 4, "disagree": 0, "too_close_to_tell": 2}, "mean_difference": -0.208, "mean_absolute_difference_as_percent_of_the_mean_size": 10.0, "mean_absolute_difference_in_changes_between_members_as_percent_of_their_mean_size": 57.1}, "r²SCAN-D4 against ωB97M-V": {"on_each_member's_sign": {"agree": 4, "disagree": 0}, "on_each_pair's_order": {"agree": 4, "disagree": 1, "too_close_to_tell": 1}, "mean_difference": -0.218, "mean_absolute_difference_as_percent_of_the_mean_size": 10.5, "mean_absolute_difference_in_changes_between_members_as_percent_of_their_mean_size": 80.1}, "B2GP-PLYP-D3(BJ) against ωB97M-V": {"on_each_member's_sign": {"agree": 4, "disagree": 0}, "on_each_pair's_order": {"agree": 5, "disagree": 0, "too_close_to_tell": 1}, "mean_difference": -0.015, "mean_absolute_difference_as_percent_of_the_mean_size": 5.1, "mean_absolute_difference_in_changes_between_members_as_percent_of_their_mean_size": 40.7}, "CCSD(T) against ωB97M-V": {"on_each_member's_sign": {"agree": 4, "disagree": 0}, "on_each_pair's_order": {"agree": 5, "disagree": 0, "too_close_to_tell": 1}, "mean_difference": -0.065, "mean_absolute_difference_as_percent_of_the_mean_size": 4.8, "mean_absolute_difference_in_changes_between_members_as_percent_of_their_mean_size": 38.1}}}]}